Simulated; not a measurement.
{"formula": "RhAs3", "space_group": "Im-3", "property": "relaxed structure and ground state", "method": {"name": "MS2", "program": "VASP 6.6.1", "in_general": "The crystal is relaxed with density functional theory in VASP, a plane-wave PAW code, using MS2, a meta-GGA functional, with spin. DFT starts from a learned potential's guess (PET-MAD or PET-OMat) where that lies near the starting structure, and from the starting structure too where the guess goes far. A few collinear magnetic orders are tried wherever a moment survives, and the relaxation keeps the starting symmetry unless such an order lowers it. All this is at 0 K, for perfectly ordered crystals, without zero-point energy, spin–orbit coupling, a Hubbard U or long-range dispersion forces. VASP gives the energies, forces and stresses, and our own optimiser moves the atoms and the cell, with the stress corrected for the finite cutoff. In our tests, runs on one structure settled in states up to 0.17 eV per atom apart, and volumes were up to 8% too small."}, "values": {"volume_Å3_per_atom": 18.77, "density_g_per_cm3": 7.25, "formation_energy_eV_per_atom": -0.507, "band_gap_eV": 0.0, "magnetic_order": "none"}, "structure": {"cell": {"a": 8.437}, "sites": [["Rh", "8c", 0.25, 0.25, 0.25], ["As", "24g", 0, 0.1455, 0.3494]], "relaxed_in": "MS2", "starting_structure": "a measured one from the Crystallography Open Database", "before_relaxation": {"space_group": "Im-3", "cell": {"a": 8.451}, "sites": [["Rh", "8c", 0.25, 0.25, 0.25], ["As", "24g", 0, 0.1459, 0.3483]]}}, "measured": ["Measured at an unlisted temperature: a = 8.451 Å (Acta Chemica Scandinavica A 28, 99, 1974; COD 9015095). The relaxed volume is 0.5% smaller. In the measured cell, the relaxed fractional coordinates put every atom within 0.01 Å of its measured place."], "notes_on_the_results": {"notes": ["Relaxed RhAs₃: space group Im-3, 16 atoms in the primitive cell, 18.77 Å³ per atom, 7.25 g/cm³", "Neighbours: Rh has 6 As at 2.43 Å [RhAs₆ octahedron, angles 84 to 96°]. As has 2 Rh at 2.43 Å and 2 As at 2.46 and 2.54 Å.", "Formation energy: −0.507 eV per atom, from fcc Rh (space group Fm-3m) and grey As (space group R-3m).", "Magnetism: no moments survive from a start with parallel spins.", "Band gap (MS2): none, as the valence and conduction bands overlap, by at least 0.12 eV. The density of states at the Fermi level, averaged over about 0.1 eV, is under 0.02 per eV per atom."]}, "run_times": {"this_calculation": ["VASP, MS2 single point (16 atoms, 3×3×3 k-mesh, spin-polarised, light settings): 4.1 min on 4 vCPUs (AMD EPYC).", "VASP, MS2 single point (16 atoms, 6×6×6 k-mesh): 3.9 min on 16 vCPUs (AMD EPYC).", "The learned potential PET-OMat, finite-difference Hessian to precondition DFT's relaxation (16 atoms): 12 s on 4 vCPUs (AMD EPYC).", "VASP, MS2 relaxation (16 atoms, 4×4×4 k-mesh, 3 steps): 5.9 min on 16 vCPUs (AMD EPYC).", "VASP, MS2 single point with band energies (16 atoms, 6×6×6 k-mesh, bands at 157 k-points): 23 min on 16 vCPUs (Intel Xeon).", "Together these used 9.1 vCPU-hours."]}}